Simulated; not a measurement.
{"formula": "Sr2Bi2O7", "space_group": "Imma", "property": "point defect", "of": {"defect": "N on O's site", "site": ["O", "4e", 0, 0.25, 0.8526]}, "method": {"name": "HSE06 supercell at one k-point, with the atoms held where r²SCAN left them after a search in PBEsol, and corrected for its size", "program": "VASP 6.6.1, with our DFT code for the band gap and the permittivities, and pydefect 0.10.1 for the correction"}, "notes": ["Only the nearest neighbours are listed, so longer bonds may be left out."], "caution": "Some of these results are doubtful; see the notes after them.", "structure": {"cell": {"a": 7.814, "b": 10.811, "c": 7.892}, "sites": [["Sr", "4a", 0, 0, 0], ["Sr", "4c", 0.25, 0.25, 0.25], ["Bi", "4b", 0, 0, 0.5], ["Bi", "4d", 0.25, 0.25, 0.75], ["O", "4e", 0, 0.25, 0.8526], ["O", "8h", 0, 0.0949, 0.2747], ["O", "16j", 0.2115, 0.1185, 0.5599]], "relaxed_in": "r²SCAN", "starting_structure": "a guess, made by putting other elements into another crystal's structure, and relaxing or resizing it with learned potentials"}, "values": {"host_band_gap_eV": 1.67, "stable_charges": null, "transition_levels": [{"charges": "+3/+2", "above_valence_band_eV": 0.38, "below_conduction_band_eV": 1.29}, {"charges": "+2/+1", "above_valence_band_eV": null, "below_conduction_band_eV": null}, {"charges": "+1/0", "above_valence_band_eV": null, "below_conduction_band_eV": null}]}, "ground_state": {"method": "r²SCAN", "program": "our DFT code", "energy_above_hull_meV_per_atom": 0, "magnetic_order": "none"}, "notes_on_the_results": {"notes": ["Charges from +3 to −1 were calculated, in a supercell of 88 atoms whose images lie 11.1 Å apart. There, at one mean-value k-point, away from Γ, VASP relaxed 20 defect structures with PBEsol, and then, with r²SCAN, the best at each charge that the defect held. A relaxation stops, often at its first step in the second functional, once it is predicted to gain under 4 meV more in the first or 8 meV in the second, and that gain is counted. One that runs out of steps may have up to 50 meV left. The size correction (after Kumagai and Oba) uses a static permittivity of 15 to 24 by axis. Of three sites it is on the one that is lowest at a charge of −1, by 0.25 and 0.99 eV in PBEsol. Its other charges were started only there, and on another site its levels may differ.", "VASP then ran HSE06 on five of the defect's structures and on the perfect cell, with the atoms held. Those are the states that were stable in r²SCAN or might become so, and the hybrid hasn't tested any other charge. The valence-band top is the perfect cell's highest level, moved by r²SCAN's step from its k-point to the true top, and the gap of 1.7 eV is HSE06's by our DFT code. These values leave out spin–orbit coupling, which widens the ground state's gap by 0.04 eV.", "As the Fermi level rises through the gap, the defect's charge seems to go from +3 to +2, then +1, then 0. (+3/+2) lies 0.38 eV above the valence-band top and 1.29 eV below the conduction-band bottom. (+2/+1) isn't settled: at a charge of +1, a further electron may well be held like the one before it, but this method can't show by how much. (+1/0) isn't settled: at a charge of +1, a further electron may well be held like the one before it, but this method can't show by how much. It isn't known whether the defect can turn negative.", "Counting from the valence-band top, the study from r²SCAN's energies, in the same gap, has (+3/+2) at 0.50 eV; (+2/+1) not settled; (+1/0) not settled. Not all of that study's levels are settled.", "At a charge of +2, with one unpaired electron and 77% of the atoms' spin on one N and one O, it has 1 O at 1.24 Å, 1 Bi at 2.30 Å and 1 Sr at 2.79 Å, where O had 2 Bi at 2.11 Å and 2 Sr at 2.94 Å (of which 1 Sr is now 3.44 Å away and 1 Bi is now 2.41 Å away), and lies 0.4 Å off the site, and one O atom has moved 2.6 Å off its site. At a charge of +3, it has 1 O at 1.21 Å and 1 Sr at 3.07 Å, where O had 2 Bi at 2.11 Å and 2 Sr at 2.94 Å (of which 1 Sr is now 3.29 Å away and 2 Bi are now 2.35 to 2.43 Å away), and one O atom has moved 2.5 Å off its site.", "At a charge of +3, HSE06 leaves a force of 1.8 eV/Å, net of any in the perfect cell, on an atom, so that state might gain up to some tenths of an eV by relaxing.", "Not every starting structure settled in the search for a distortion that traps an electron at a charge of +1, so a lower state at a charge of 0 may have been missed.", "These further numbers aren't settled. By HSE06's own states, at +3, +2, +1, 0 and −1, the metastable (+1/0) lies 0.29 eV below the conduction-band bottom, and (+2/+1) lies 0.30 eV inside the conduction band.", "The remaining notes are on the crystal's structure and ground state.", "At its size, the gap in r²SCAN is typically 20 to 40% too narrow, by our tests, and can be under half the real one."], "on_the_method": {"known_error": "Only two deep acceptors' levels were checked, which were 0.06 and 0.13 eV deeper than measured."}}, "run_times": {"this_property": ["Our DFT code, r²SCAN single point (22 atoms, 3×3×3 k-mesh): 12 s on 4 vCPUs (AMD EPYC).", "Our DFT code, HSE06 single point with band energies (22 atoms, 48 k-points, bands at 3 k-points): 16 min on 16 vCPUs (AMD EPYC).", "Our DFT code, r²SCAN single point with band energies (22 atoms, 4×4×4 k-mesh, bands at 4 k-points): 23 s on 4 vCPUs (AMD EPYC).", "Our DFT code, r²SCAN DFPT Γ-point phonons, permittivity and Born charges with their ground state (22 atoms, 4×4×4 k-mesh, further k-points of its own for the field's response): 2.1 min on 16 vCPUs (AMD EPYC).", "pydefect, finite-size charge corrections, 25 runs: 2 to 4 s each on 4 vCPUs (AMD EPYC), summing to 79 s.", "Its runs, timed or not, include those on the perfect crystal, and the semilocal search for the defect's structures."]}}